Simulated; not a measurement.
{"title": "A matched pair for the selective deposition of TiO₂: Ti(NMe₂)₄, with no inhibitor, on Ru(0001) and on Si₃N₄", "precursor": "Ti(NMe₂)₄ [tetrakis(dimethylamido)titanium]", "series": ["Selective deposition: each precursor, with no inhibitor, on two surfaces. The first is bare Ru(0001), and the second is amorphous Si₃N₄ with 4.3 NH₂ and 4.3 NH per nm²", "Selective deposition: Ti(NMe₂)₄ [tetrakis(dimethylamido)titanium], with no inhibitor, on two surfaces. The first is bare Ru(0001), and the second is each member in turn"], "method": "Plane-wave PAW DFT, on periodic slabs. Learned potentials quenched any glass and proposed the poses and paths, and r²SCAN+rVV10 refined the lowest, so it gives the structures, bond lengths and charges. The other functionals' energies are single points on those structures, with hybrids only where the slab has a gap. A lower pose or path may exist, and only a few sorts of first reaction were searched.", "known_errors": "Such calculations failed our test of whether they predict a measured selectivity. A kinetic rule, which we fixed beforehand, turned their energies into a call of growth on one surface, on the other, or with no selectivity. It was right for 22 of 50 published cases (44%), where always saying “no selectivity” is right for 25. Of the 25 selective cases it got 6 and had 3 backwards, and it called 9 of the other 25 selective. Where all the functionals agreed it was right for 19 of 38. On 24 further cases it got 11, as does that same guess. This tests the slabs, the energies and that rule together, and says nothing of any one energy's accuracy. The simpler comparisons of rates that are given here weren't tested themselves, and neither they nor the methods' agreement should be read as a forecast of whether or where a film grows. Each surface is one small, ideal patch, which is taken to stay as it is. A rate is that of the most reactive site that was found, however scarce, so a face with few such sites can seem as reactive as one with many. Steps, grain boundaries, dirt, later reactions, the precursor's decomposition in the gas and the growth of nuclei are left out, so a ratio of first steps' rates isn't a film's selectivity. This method's transition states missed our check against measurements: r²SCAN+rVV10 put 18 of 19, mostly of small molecules on silicon and metals, lower against the gas than experiments do, and was off by 0.38 eV on average (76% of their mean size, or 3.7 decades in a rate at 250 °C), and rev-vdW-DF2 by 0.30 eV (59%). A second check judged r²SCAN+rVV10's mean errors by pass marks that we fixed beforehand. Its measurements are mostly of small molecules, and its desorptions mostly of weakly bound ones, near 200 K. The 55 free-energy barriers to desorption from metals were 22% off, mostly too high, which passes, but is no better than guessing one value for all (rev-vdW-DF2 was 30% off, mostly too low, and misses). Without Au and Ag r²SCAN+rVV10's error is 32%, which would miss. The 31 on bare oxides and graphite were 18% off, which passes (rev-vdW-DF2 was 29% off, and misses). The 20 prefactors of desorption were 1.5 decades off, mostly too high, which only just passes, but is no better than guessing one value for all. The 16 free-energy barriers to a first reaction on metals were 26% off, mostly too low, which misses (rev-vdW-DF2 was 26% off, mostly too low, and misses). The 14 free-energy barriers to a layer's decomposition on metals were 51% off, mostly too high, which misses, and is no better than guessing one value for all (rev-vdW-DF2 was 50% off, and misses). The worst was four times too high, in a perfect layer that left its fragments no free site, and 3 more layers gave no value. The 10 chances that a precursor reacts at a collision were 4.2 decades off, too high in 8, which misses, and is no better than guessing one value for all (rev-vdW-DF2 was 4.0 decades off, too high in 8, and misses). About half of those references are our estimates from the dose that saturates a face, whereas the calculation is for its best site. The 12 chances that H₂ or CH₄ reacts at a collision with a metal were 1.6 decades off, too high in 12, which passes (rev-vdW-DF2 was 1.0 decades off, too high in 10, and passes). The 43 full layers' densities were 27% off, which misses. On metals the outcome was right for 42 of 43 molecules that react on heating, and 18 of 27 that leave whole, which misses. Another 5 of its slowest cases hadn't ended. No rate was checked for a precursor of Mo, Ru or Hf, on a native oxide, or for any precursor on a layer. The Si₃N₄ slab isn't in its lowest form. The values here count from the slab as it was prepared, unless they say otherwise.", "definitions": "Energies are electronic ones, in eV, with no zero-point term. A binding energy, a top and a reaction energy count from the surface and the molecule apart, and are negative where they lie lower. A reaction's top is its highest saddle, or what stands in for one, and its products may lie higher still. Its barrier is that top above the whole molecule's bound state, as it's given. No barrier was searched between that state and the gas or a path's start, so the desorption barrier is taken as the binding's size. A reaction's values are those of the site where its path was followed, and its product may lie lower at another. A table of the fastest reaction's rates takes each method's own fastest at each temperature. A star marks what is bound to the surface, and ·H a molecule or ligand that has taken up a hydrogen.", "rates": {"about": "Rates are by transition-state theory, from each named method's energies on r²SCAN+rVV10's structures, with a value for each temperature. The spread is the range of the methods' logarithms. rev-vdW-DF2 and optB88-vdW are close kin, so their agreement shows little. Gases are ideal, with their translation, rigid rotation, symmetry number and spin. Calculated vibrations are r²SCAN+rVV10's harmonic ones, of the whole molecule and of the surface's light atoms that it engages. A small imaginary one counts as real, and any under 50 cm⁻¹ is raised to that. Estimated vibrations come from a rule of ours, which turns a gas's rigid motions into soft vibrations and is fitted to calculated ones, so their prefactors are only typical ones. On 919 calculated states, most of them outside that fit, it misses the free energy's thermal part by 12% on average (about 13-fold in a rate at 280 °C), and by far more with bulky ligands, so it's shifted to match a like calculated state where there is one. Every site is taken to cover 0.2 nm², to match the calculated one, to ignore its neighbours and to trap each molecule that strikes it while it's empty. Desorption follows from that by detailed balance. “At once” marks a constant over kT/h, about 10¹³ s⁻¹, where this theory fails and no spread is given. A reaction's rate is how fast an unreacted site is converted for good, if that were its only reaction. A product can fall back until its by-product leaves, or until a further step uses it up, which is assumed to take a second. Only the time that a site spends unreacted is counted, so a rate can exceed that step's. An H atom that splits off an arriving molecule on a metal is assumed not to return. The rate includes the wait for a molecule, so it can't exceed the collisions, and methods that all reach that limit may still differ on the barrier. Tunnelling, other conformers and a weakly bound molecule's free gliding are left out, so the spread isn't the whole error. These are single steps on an ideal face, and not rates of growth.", "celsius": [150, 250, 350], "pressures_Pa": {"precursor": 10}}, "surfaces": {"Ru(0001)": {"is": "bare Ru(0001)", "work_function_eV": {"r²SCAN+rVV10": 5.15}}, "Si₃N₄": {"is": "amorphous Si₃N₄ with 4.3 NH₂ and 4.3 NH per nm²", "note": "This is one patch of 1.2 nm² of one glass, whose sites differ from each other and from other patches'. Its top has tetrahedra that share an edge, which may be unusually reactive.", "slab's_band_edges_from_the_vacuum_eV": {"r²SCAN+rVV10": {"highest_filled": -4.53, "lowest_empty": -0.76}, "HSE06-D3(BJ)": {"highest_filled": -5.15, "lowest_empty": -0.75}}}}, "precursor_on_the_clean_surfaces": {"Ru(0001)": {"cell": "1.01 nm², 64 atoms before the gas, 3×3 k-points and 510 eV", "doubts": ["Some of these results are doubtful; see the notes after them."], "whole_molecule": {"held_by": "3 bonds between its Ti and the face's Ru and 3 bonds between its N and the face's Ru", "shortest_distances_Å": {"its Ti to the face's Ru": 2.76, "its N to the face's Ru": 2.16}, "its_most_stretched_bond": "Ti–N, by 8%", "bader_charge_of_the_bound_molecule_e": -0.11, "binding_energy_eV": {"r²SCAN+rVV10": -3.74, "rev-vdW-DF2": -3.02, "optB88-vdW": -2.98, "spread": "0.76 eV (20%)"}, "vibrations": "calculated", "desorption": {"log10_prefactor_per_second_at_250_C": 23.8, "log10_rate_constant_per_second": {"r²SCAN+rVV10": [-20.6, -12.1, -6.3], "rev-vdW-DF2": [-12.0, -5.1, -0.5], "optB88-vdW": [-11.5, -4.8, -0.2], "spread": [9.1, 7.3, 6.1]}}}, "fastest_reaction_by_r²SCAN+rVV10_at_250_C": {"equation": "Ti(NMe₂)₄ → C₈H₂₃N₄Ti* + H*, by C–H scission", "doubts": ["Some of these results are doubtful; see the notes after them."], "sort": "scission of one of its C–H bonds", "lengths_at_its_top_Å": {"C–H, parting": 1.52}, "bader_charge_of_the_gas's_atoms_at_its_end_e": -0.6, "barrier_eV": {"r²SCAN+rVV10": 0.39, "rev-vdW-DF2": 0.37, "optB88-vdW": 0.45, "spread": "0.08 eV (21%)"}, "top_eV": {"r²SCAN+rVV10": -3.35, "rev-vdW-DF2": -2.65, "optB88-vdW": -2.53, "spread": "0.82 eV (24%)"}, "reaction_energy_eV": {"r²SCAN+rVV10": -4.35, "rev-vdW-DF2": -3.58, "optB88-vdW": -3.42, "spread": "0.93 eV (21%)"}, "vibrations": "calculated", "log10_prefactor_per_second_at_250_C": 13.1, "notes_on_the_results": {"doubts": ["On its path the molecule comes near its periodic image, so the values include that contact."]}}, "log10_rate_of_the_fastest_reaction_per_site_per_second": {"r²SCAN+rVV10": [4.2, 4.2, 4.1], "rev-vdW-DF2": [4.2, 4.2, 4.1], "optB88-vdW": [4.2, 4.2, 4.1], "spread": [0.0, 0.0, 0.0]}, "other_reactions": [{"equation": "Ti(NMe₂)₄ → Ti(NMe₂)₃* + NMe₂*", "no_result": "DFT followed it, but its top, its product or its rate was unsound, so its values are left out. As calculated it wasn't clearly faster than those that are given, though it might be."}], "notes_on_the_results": {"doubts": ["The bound molecule comes within 3.0 Å of its periodic image, so its energy includes that contact."]}}, "Si₃N₄": {"cell": "1.16 nm², 105 atoms before the gas, 1×1 k-points and 510 eV", "whole_molecule": {"held_by": "1 hydrogen bond between its N and the face's H", "shortest_distances_Å": {"its N to the face's H": 2.11}, "bader_charge_of_the_bound_molecule_e": 0.01, "binding_energy_eV": {"r²SCAN+rVV10": -0.92, "rev-vdW-DF2": -0.82, "optB88-vdW": -1.13, "HSE06-D3(BJ)": -1.04, "ωB97M-V": -1.0, "spread": "0.31 eV (34%)"}, "vibrations": "calculated", "desorption": {"log10_prefactor_per_second_at_250_C": 18.4, "log10_rate_constant_per_second": {"r²SCAN+rVV10": [8.6, 10.5, 11.8], "rev-vdW-DF2": [9.8, 11.5, 12.6], "optB88-vdW": [6.1, 8.5, 10.1], "HSE06-D3(BJ)": [7.2, 9.3, 10.8], "ωB97M-V": [7.7, 9.7, 11.1], "spread": [3.7, 3.0, 2.5]}}}, "fastest_reaction_by_r²SCAN+rVV10_at_250_C": {"equation": "N–H* + Ti(NMe₂)₄ → N–Ti(NMe₂)₃* + HNMe₂", "sort": "exchange of its NMe₂ with the face's N–H", "lengths_at_its_top_Å": {"N–H, parting": 1.28, "H–N, forming": 1.3, "Ti–N, forming": 2.3}, "barrier_eV": {"r²SCAN+rVV10": 0.51, "rev-vdW-DF2": 0.55, "optB88-vdW": 0.54, "HSE06-D3(BJ)": 0.56, "ωB97M-V": 0.66, "spread": "0.15 eV (29%)"}, "top_eV": {"r²SCAN+rVV10": -0.4, "rev-vdW-DF2": -0.27, "optB88-vdW": -0.59, "HSE06-D3(BJ)": -0.48, "ωB97M-V": -0.34, "spread": "0.32 eV (80%)"}, "reaction_energy_with_the_by_product_in_the_gas_eV": {"r²SCAN+rVV10": -0.63, "rev-vdW-DF2": -0.52, "optB88-vdW": -0.76, "HSE06-D3(BJ)": -0.83, "ωB97M-V": -0.77, "spread": "0.31 eV (49%)"}, "the_same_with_the_product_settled_to_a_lower_form_which_the_rates_do_not_use_eV": {"r²SCAN+rVV10": -0.74, "rev-vdW-DF2": -0.64, "optB88-vdW": -0.87, "HSE06-D3(BJ)": -0.95, "ωB97M-V": -0.87, "spread": "0.31 eV (42%)"}, "desorption_barrier_of_the_by_product_eV": {"r²SCAN+rVV10": 0.23, "rev-vdW-DF2": 0.15, "optB88-vdW": 0.28, "HSE06-D3(BJ)": 0.11, "ωB97M-V": 0.18, "spread": "0.17 eV (74%)"}, "vibrations": "calculated", "log10_prefactor_per_second_at_250_C": 10.4}, "log10_rate_of_the_fastest_reaction_per_site_per_second": {"r²SCAN+rVV10": [0.9, 0.0, -0.7], "rev-vdW-DF2": [-0.7, -1.3, -1.7], "optB88-vdW": [3.1, 1.8, 0.9], "HSE06-D3(BJ)": [1.8, 0.7, -0.1], "ωB97M-V": [0.2, -0.7, -1.2], "spread": [3.8, 3.1, 2.6]}}}, "comparison": {"about": "These are calculated steps on ideal slabs, and no forecast of whether or where a film grows, even where the methods agree. A rule that we built on such steps called 22 of 50 published cases of selective deposition rightly (44%), where always saying “no selectivity” gets 25. What follows comes from the same states as the rates above. The precursor's uptake is how often an empty site gains it for at least a second. Where the bound molecule stays that long, every collision is assumed to count, less any that a calculated saddle before that state turns back. Otherwise it's the collisions times the chance of its likeliest reaction that leaves its central atom there. It has a range where a product can fall back or carry that atom off, or where the whole molecule, if it ignored its neighbours, would fill most sites but leaves within a second, as the further step that uses that state up takes a second or no time. Where r²SCAN+rVV10 has a by-product leave within that second, its calculated exit is the further step, and gives no range.", "log10_of_the_precursor's_uptake_on_Ru(0001)_over_that_on_Si₃N₄": {"r²SCAN+rVV10": [3.3, 4.2, 4.8], "rev-vdW-DF2": [4.9, 5.5, 5.9], "optB88-vdW": [1.1, 2.4, 3.3], "spread": [3.8, 3.1, 2.6]}, "at_250_C": "By r²SCAN+rVV10, on Ru(0001) the precursor binds by 3.7 eV and stays, and is assumed to be taken up at every collision, which is an upper limit, as any barrier on its way in is left out. On Si₃N₄ the precursor is taken up by reacting (N–H* + Ti(NMe₂)₄ → N–Ti(NMe₂)₃* + HNMe₂), at about 10^0 s⁻¹. Its calculated uptake is at least tenfold faster on Ru(0001) by all 3 methods. It's over 1 s⁻¹ on both by optB88-vdW."}, "run_times": {"about": "Measured hours of all the calculations that this pair draws on, most of which other records share. A card is a GPU.", "programs": ["dft", "dft", "PET-MAD-S 1.6.0", "simple-dftd3 1.7"], "r²SCAN+rVV10": {"core_hours": 511.96}, "rev-vdW-DF2": {"core_hours": 15.65}, "optB88-vdW": {"core_hours": 20.14}, "HSE06-D3(BJ)": {"core_hours": 8.92, "card_hours": 0.01}, "ωB97M-V": {"core_hours": 17.06, "card_hours": 0.01}, "searches, and other runs": {"core_hours": 107.06, "card_hours": 0.04}}}